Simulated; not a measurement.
{"formula": "In4SnS4", "space_group": "Pa-3", "property": "vacancy", "of": {"defect": "S vacancy", "site": ["S", "8c", 0.4248, 0.4248, 0.4248], "charge": 0}, "method": {"name": "r²SCAN+rVV10 supercell, relaxed in a fixed cell", "program": "dft", "known_error": "In 25 pure metals the vacancy's energy was 0.3 eV from the measured one on average and up to 1.1 eV off, and five vacancies other than O's in compounds with a gap were 0.2 to 1.1 eV too low; no alloy or metallic compound was checked, and of magnetic compounds only two oxides, whose O vacancies were 0.3 and 0.9 eV too high."}, "notes": ["It is in a supercell of 72 atoms that repeats every 12.4 Å.", "In the compound the chemical potential of S is at most its element's, and wherever it is lower, the vacancy costs less by as much.", "Only the neutral defect was calculated, though in a crystal with a gap a charged one may cost less.", "An element's sites are numbered in the order in which the structure lists them.", "The values leave out spin–orbit coupling.", "The remaining notes are on the crystal's structure and ground state.", "The gap in r²SCAN+rVV10 is typically 20 to 30% too narrow, by our tests."], "structure": {"cell": {"a": 12.416}, "sites": [["In", "8c", 0.2287, 0.2287, 0.2287], ["In", "24d", 0.0267, 0.5676, 0.7304], ["Sn", "8c", 0.0995, 0.0995, 0.0995], ["S", "8c", 0.4248, 0.4248, 0.4248], ["S", "24d", 0.073, 0.741, 0.176]], "relaxed_in": "r²SCAN+rVV10", "starting_structure": "a calculated one from the Materials Project"}, "values": {"formation_energy_with_its_atom_put_in_its_element_eV": 2.12, "the_same_with_no_atom_moved_eV": 2.94, "element_as": "orthorhombic S₈ (space group Fddd)", "change_of_net_moment_muB": 0.0}, "ground_state": {"method": "r²SCAN+rVV10", "program": "dft", "energy_above_hull_meV_per_atom": 0, "magnetic_order": "none"}, "notes_on_the_results": {"notes": ["Of the sites that DFT relaxed, the cheapest is S1.", "Relaxing moves the nearest atoms: 3 In by 0.40 Å inwards. The distances that shorten by 0.4 Å or more, to under 3.6 Å, are 3 In–In from 3.96 to 3.27 Å.", "The crystal's gap in r²SCAN+rVV10 is 1.78 eV, and the vacancy leaves no level deep in it, and no free electrons or holes. Its filled levels lie in the valence band or near it, so any electrons that it frees lie that low, which doesn't rule out a deep donor.", "A learned potential (PET-OMat) gave DFT its first guesses, and found no other low minimum by pushing the atoms around this vacancy. From the undistorted crystal, DFT reached the same energy. Also relaxed: S2, 0.39 eV higher (its largest move is In's 0.47 Å and its shortest new contact is In–In at 3.09 Å)."]}, "run_times": {"this_property": ["The learned potential PET-OMat, relaxations of a supercell with a vacancy (71 atoms, 2 defect positions): 54 s on 16 vCPUs (AMD EPYC).", "r²SCAN+rVV10 relaxation in a fixed cell, 5 runs (4 k-points): from 19 s (72 atoms, 4 steps) to 46 s (71 atoms, 9 steps) on 16 vCPUs (AMD EPYC), summing to 2.7 min.", "r²SCAN+rVV10 single point, 11 runs (71 atoms): from 13 s (4 k-points) to 48 s (3×3×3 k-mesh) on 16 vCPUs (AMD EPYC), summing to 5.8 min.", "Together these used 2.5 vCPU-hours.", "Its runs, timed or not, include those on the perfect crystal, but not any shared ones behind its element's energy."]}}